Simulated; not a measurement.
{"formula": "Rb2SnTe3", "space_group": "P-1", "property": "electric field gradients and quadrupole couplings", "method": {"name": "r²SCAN+rVV10", "program": "dft", "known_error": "In our tests on 74 crystals, 83 quadrupole couplings of various elements lay typically 10% from the measured ones, and within 25% four times in five, though small ones can be far off."}, "notes": ["The gradients are for atoms at rest. Vzz is the tensor's principal value of largest size. A coupling is the size of eQVzz/h, for the isotope's tabulated quadrupole moment Q (Stone, IAEA, INDC(NDS)-0833, 2021). A site's number counts its element's sites in the structure's order.", "Spin–orbit coupling is left out, which can move the gradients at and beside Sn and Te. In our tests it moved some heavy elements' by next to nothing, and Bi's in Bi₂Se₃ by over half.", "The remaining notes are on the crystal's structure and ground state.", "The gap in r²SCAN+rVV10 is typically 20 to 30% too narrow, by our tests.", "With spin–orbit coupling a gap in r²SCAN+rVV10 is usually too narrow, so it needn't be nearer the real one than the gap without."], "caution": "Some of these results are doubtful; see the notes after them.", "structure": {"cell": {"a": 7.478, "b": 8.1, "c": 9.595, "alpha": 74.25, "beta": 74.85, "gamma": 67.88}, "sites": [["Rb", "2i", 0.1191, 0.2042, 0.1014], ["Rb", "2i", 0.3691, 0.5195, 0.3194], ["Sn", "2i", 0.351, 0.0615, 0.6883], ["Te", "2i", 0.1448, 0.4103, 0.7091], ["Te", "2i", 0.2675, 0.9496, 0.4616], ["Te", "2i", 0.3638, 0.7973, 0.9325]], "relaxed_in": "r²SCAN+rVV10", "starting_structure": "a calculated one from the Alexandria database"}, "values": {"sites": {"Rb1": {"Vzz_1e21_V_per_m2": 1.78, "asymmetry": 0.91, "Vzz_axis": "at 57° to its shortest bond (to Te)", "isotope": "87Rb", "quadrupole_coupling_size_MHz": 5.75, "highest_NQR_line_MHz": 3.24}, "Rb2": {"Vzz_1e21_V_per_m2": -3.2, "asymmetry": 0.9, "Vzz_axis": "at 41° to its shortest bond (to Te)", "isotope": "87Rb", "quadrupole_coupling_size_MHz": 10.3, "highest_NQR_line_MHz": 5.81}, "Sn": {"Vzz_1e21_V_per_m2": 10.6, "asymmetry": 0.91}, "Te1": {"Vzz_1e21_V_per_m2": 61.0, "asymmetry": 0.1}, "Te2": {"Vzz_1e21_V_per_m2": -50.0, "asymmetry": 0.45}, "Te3": {"Vzz_1e21_V_per_m2": 61.8, "asymmetry": 0.04}}}, "ground_state": {"method": "r²SCAN+rVV10", "program": "dft", "energy_above_hull_meV_per_atom": 21, "magnetic_order": "none"}, "notes_on_the_results": {"notes": ["Where the asymmetry is near 1, Vzz's sign and axis say little.", "The remaining notes are on the crystal's structure and ground state.", "The crystal lies 21 meV per atom above another structure of this formula, one built by analogy with a form of K₂SnTe₃, in space group Cmce."]}, "run_times": {"this_property": ["r²SCAN+rVV10 single point with electric field gradients (12 atoms, 90 k-points): 13 s on 16 vCPUs (AMD EPYC)."]}}